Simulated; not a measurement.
{"formula": "Na2C6O6S2Cl4·2H2O", "space_group": "P2_1/c", "property": "refractive index and optical absorption", "method": {"name": "r²SCAN+rVV10 by independent particles, moved to HSE06's gap, without excitons, local fields, phonons or spin–orbit coupling", "program": "dft", "known_error": "In our tests on 54 crystals with direct gaps over 1.2 eV, it missed the refractive index measured below the gap by 3% on average, while Abbe numbers were about a quarter too high, and absorption near the edge was often only half the measured."}, "notes": ["Local fields, which are strong in a molecule or a molecular ion, would lower the index most along its bonds, and can halve the birefringence, though they hardly changed a carbonate's.", "The onsets share the error of HSE06's gap. In our tests on 150 semiconductors to which it gave 1 to 4 eV, HSE06 missed the measured gap by 0.3 eV on average, and was up to about 1 eV too narrow in ionic ones.", "Coordinates of k are in the reciprocal axes of the conventional cell.", "The remaining notes are on the crystal's structure and ground state.", "The gap in r²SCAN+rVV10 is typically 20 to 30% too narrow, by our tests."], "values": {"refractive_index_at_long_wavelengths": 1.77, "electronic_permittivity": 3.13, "refractive_index_at_589_nm": 1.81, "refractive_index_at_589_nm_by_polarisation": {"along c": 1.75, "along b": 1.82, "perpendicular to the bc plane": 1.86}, "birefringence_at_long_wavelengths": 0.09, "birefringence_at_589_nm": 0.106, "abbe_number": 23, "onset_of_direct_absorption_at_1_per_μm_eV": 4.05, "onset_above_band_gap_eV": 0.17, "onset_of_direct_absorption_at_10_per_μm_eV": 4.27, "direct_absorption_at_589_nm_per_μm": 0, "efficiency_of_an_ideal_solar_cell_0.5_μm_thick_by_direct_absorption_percent": 0.0}, "structure": {"cell": {"a": 11.457, "b": 5.545, "c": 10.62, "beta": 91.78}, "sites": [["Na", "4e", 0.123, 0.0253, 0.2009], ["H", "4e", 0.107, 0.1344, 0.889], ["H", "4e", 0.1119, 0.5037, 0.2623], ["C", "4e", 0.3761, 0.5086, 0.0122], ["C", "4e", 0.429, 0.1637, 0.4363], ["C", "4e", 0.4491, 0.6754, 0.0745], ["O", "4e", 0.0667, 0.1146, 0.8076], ["O", "4e", 0.1815, 0.2375, 0.5364], ["O", "4e", 0.1802, 0.6141, 0.8978], ["O", "4e", 0.1861, 0.6599, 0.1261], ["S", "4e", 0.2171, 0.5132, 0.0187], ["Cl", "4e", 0.3464, 0.1343, 0.8484], ["Cl", "4e", 0.3968, 0.5949, 0.6652]], "relaxed_in": "r²SCAN+rVV10", "starting_structure": "a measured one from the Crystallography Open Database"}, "ground_state": {"method": "r²SCAN+rVV10", "program": "dft", "energy_above_hull_meV_per_atom": 229, "magnetic_order": "none"}, "notes_on_the_results": {"notes": ["Every transition is moved up by 0.75 eV, which makes the least direct gap 4.05 eV, as in HSE06. The band gap in HSE06 is 3.88 eV, and without phonons nothing is absorbed between the two.", "The transition across r²SCAN+rVV10's least direct gap, at the zone-boundary point k = (0.5, 0, 0), is weak: its Kane energy 2|p|²/m is 0.35 eV, as a mean over polarisations. The first transition at that point whose mean Kane energy is 1 eV or more lies 0.94 eV higher.", "Some polarisation reaches 1 per μm at 4.05 eV, and at 4.47 eV all of them do, a spread of 0.42 eV. The first polarisation lies along b and the last at 20° from a, 90° apart.", "Up to 11 eV, the mean ε₂, smoothed by 0.1 eV, has 5 peaks, of which the lowest in energy and the most prominent are 2.1 at 4.5 eV, 4.3 at 5.0 eV, 1.4 at 7.6 eV and 1.6 at 8.1 eV."]}, "run_times": {"this_property": ["HSE06 single point with band energies (52 atoms, 8 k-points, bands at 4 k-points): 27 s on 32 vCPUs (AMD EPYC).", "r²SCAN+rVV10 single point with independent-particle optics (52 atoms, 32 k-points, 16-point k-mesh for the optics, 282 bands, k·p interpolation between the k-points): 45 s on 16 vCPUs (AMD EPYC).", "r²SCAN+rVV10 single point with independent-particle optics (52 atoms, 32 k-points, 1 k-point for the optics, 79 empty bands): 34 s on 16 vCPUs (AMD EPYC).", "Together these used 35 vCPU-minutes."]}}